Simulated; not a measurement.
{"material": "AuGa₂ on 4H-SiC(000-1)", "family": "contacts to silicon carbide", "design": {"semiconductor": "4H-SiC", "face": "(000-1)", "contact": "AuGa2"}, "name": "AuGa₂ on 4H-SiC(000-1)", "semiconductor": "4H-SiC", "semiconductor_face": "(000-1)", "contact": "AuGa2", "contact_structure": "fluorite type", "contact_space_group": "Fm-3m", "spin": "none, so any magnetic order is left out", "terminating_element": null, "segregated_element": null, "method": "Periodic cells of alternating semiconductor and contact, each with two interfaces and its own orientation of the contact, which takes the strain. The learned potential PET-MAD chose each cell's endings and arrangement. Our DFT code then relaxed all but the semiconductor's middle in r²SCAN (PAW, 480 eV). A barrier joins r²SCAN's Fermi level to the bulk's HSE06 band edges through the electrostatic potential in that middle, with spin–orbit coupling in the valence edge. It is the named face's, and the interface energy is the mean of that face's and the opposite one's. The interface energy is against the bulk semiconductor and the strained contact, whose strain energy is the learned potential's, at the chemical potentials given, which are in the middle of any range that is left free, and against the pure element for any added atoms. That with no reservoir has each cell at the potentials that favour it least, of those that the two crystals allow. A relaxation has settled once its forces are under 0.12 eV/Å and the next step promises under 0.03 eV, or once they are under 0.35 eV/Å and two steps have gained under 0.03 eV.", "check_against_measurements": {"summary": "This method failed its comparison with measurements on such contacts. Against 8 published barriers of cleanly laid or reacted contacts on bare 6H-SiC, it was 0.39 eV off (root mean square), and 0.18 eV too high on average. Seven more, on oxygen-covered 3C-SiC, were 0.71 eV too low. Over all 15, the difference between two contacts was 0.51 eV off, which is worse than the 0.41 eV of predicting none, and had the right sign in only 12 of 23 pairs that differ by 0.2 eV or more. Most compounds, and interface energies, are unchecked. The calculated gaps are 0.11 to 0.14 eV under the measured ones in Hara's thesis (Kyoto University). So these values are this method's, and aren't known to be a real contact's.", "properties": {}}, "notes": ["on this polar face the barrier is rough, as the potential's slope in the semiconductor's middle is followed in a straight line to the face", "every interface is clean and at 0 K; the search lets the outer 3 to 4 Å of each crystal mix, which for a reactive metal can take up most or all of the contact, as that may be only 11 Å thick", "the search is short and can miss the lowest arrangement, and the barriers have no image lowering or band bending", "the k-mesh is shifted to leave out the zone's centre, so states at a band's very edge aren't sampled; a negative barrier means that the Fermi level lies in the band, and its size is rough", "VASP supplied the band edges' small steps from the k-mesh to the true extrema, and the spin–orbit shift", "the search could add or remove outer atoms, so the element that meets the contact needn't be the one that usually ends this face"], "electron_barrier_eV": 2.33, "hole_barrier_eV": 0.8, "hse06_band_gap_eV": 3.14, "interface_energy_J_per_m2": 1.45, "interface_energy_with_no_reservoir_J_per_m2": 1.5, "values_are": "means over the cells", "cells_without_a_result": 0, "barrier_standard_error_eV": 0.19, "barrier_standard_error_is": "from the 0.27 eV by which such a contact's cells usually scatter", "chemical_potentials_against_the_elements_eV": {"Si": -0.36, "C": -0.36, "Au": -0.34, "Ga": -0.17}, "cells": [{"contact_face": "(111)", "contact_strains_percent": [-5.7, -5.7], "area_angstrom2": 57.4, "formula": "C63Au16Ga31Si63", "electron_barrier_eV": 2.36, "hole_barrier_eV": 0.78, "interface_energy_J_per_m2": 1.49, "rough_electron_barrier_at_the_opposite_face_eV": 1.52, "k_mesh": [4, 4, 1], "largest_force_eV_per_angstrom": 0.078, "relaxation_settled": true, "thickest_mixed_layer_angstrom": 0.0, "contact_atoms": 47, "contact_atoms_over_3.6_angstrom_from_the_semiconductors": 33, "structure_from_the_learned_potential": {"lattice_angstrom": [[6.152, 5.327, 0.0], [-7.689, 2.664, 0.0], [-0.244, -1.477, 38.324]], "species": ["Ga", "Ga", "Ga", "Ga", "Au", "Au", "Au", "Au", "Ga", "Ga", "Ga", "Ga", "Si", "Si", "Si", "Si", "Si", "Si", "Si", "C", "C", "C", "C", "C", "C", "C", "Si", "Si", "Si", "Si", "Si", "Si", "Si", "C", "C", "C", "C", "C", "C", "C", "Si", "Si", "Si", "Si", "Si", "Si", "Si", "C", "C", "C", "C", "C", "C", "C", "Si", "Si", "Si", "Si", "Si", "Si", "Si", "C", "C", "C", "C", "C", "C", "C", "Si", "Si", "Si", "Si", "Si", "Si", "Si", "C", "C", "C", "C", "C", "C", "C", "Si", "Si", "Si", "Si", "Si", "Si", "Si", "C", "C", "C", "C", "C", "C", "C", "Si", "Si", "Si", "Si", "Si", "Si", "Si", "C", "C", "C", "C", "C", "C", "C", "Si", "Si", "Si", "Si", "Si", "Si", "Si", "C", "C", "C", "C", "C", "C", "C", "Si", "Si", "Si", "Si", "Si", "Si", "Si", "C", "C", "C", "C", "C", "C", "C", "Ga", "Ga", "Ga", "Ga", "Ga", "Ga", "Ga", "Au", "Au", "Au", "Au", "Ga", "Ga", "Ga", "Ga", "Ga", "Ga", "Ga", "Ga", "Au", "Au", "Au", "Au", "Ga", "Ga", "Ga", "Ga", "Ga", "Ga", "Ga", "Ga", "Au", "Au", "Au", "Au"], "cartesian_positions_angstrom": [[0.806, 2.886, -15.361], [-2.48, 0.459, -15.384], [0.065, 7.004, -14.913], [-2.586, 3.82, -14.615], [-2.469, 6.517, -14.53], [-4.667, 2.685, -12.938], [1.287, 2.712, -12.894], [3.327, 5.363, -12.853], [-1.532, 2.472, -12.796], [0.199, 0.267, -12.817], [0.72, 5.337, -12.8], [-3.772, 5.268, -12.7], [-4.607, 2.674, -10.44], [1.526, 2.676, -10.414], [3.101, 5.332, -10.404], [0.007, 5.32, -10.4], [-7.679, 2.668, -10.388], [-1.534, 2.665, -10.373], [-3.097, 5.326, -10.379], [-1.539, 6.21, -9.791], [1.55, 6.227, -9.784], [-6.138, 3.559, -9.772], [-0.002, 3.558, -9.748], [-3.08, 3.548, -9.76], [-1.524, 0.887, -9.741], [3.059, 3.563, -9.744], [1.542, 6.221, -7.884], [-6.146, 3.557, -7.88], [-1.538, 6.214, -7.883], [-3.079, 3.551, -7.873], [0.002, 3.556, -7.866], [-1.533, 0.889, -7.864], [3.071, 3.557, -7.866], [-0.0, 7.105, -7.264], [-1.541, 4.442, -7.255], [0.005, 1.779, -7.249], [1.536, 4.449, -7.248], [4.616, 4.438, -7.252], [-3.075, 1.777, -7.25], [-4.614, 4.443, -7.249], [0.002, 1.778, -5.352], [1.537, 4.444, -5.352], [-4.614, 4.441, -5.353], [4.615, 4.44, -5.354], [-3.076, 1.778, -5.353], [-1.539, 4.442, -5.355], [0.001, 7.105, -5.359], [-6.151, 3.552, -4.723], [3.075, 3.554, -4.723], [-3.076, 3.553, -4.723], [-1.536, 6.217, -4.724], [-1.537, 0.889, -4.724], [-0.001, 3.554, -4.723], [1.537, 6.218, -4.722], [-6.152, 3.552, -2.832], [3.076, 3.552, -2.832], [-3.076, 3.552, -2.832], [-1.538, 6.215, -2.832], [-1.538, 0.888, -2.832], [0.0, 3.552, -2.832], [1.538, 6.215, -2.832], [-4.614, 2.664, -2.209], [-3.076, 5.327, -2.209], [-1.538, 2.664, -2.209], [0.0, 5.327, -2.209], [0.0, 0.0, -2.209], [1.538, 2.664, -2.209], [3.076, 5.327, -2.209], [-4.614, 2.664, -0.315], [-3.076, 5.327, -0.315], [-1.538, 2.664, -0.315], [0.0, 5.327, -0.315], [0.0, 0.0, -0.315], [1.538, 2.664, -0.315], [3.076, 5.327, -0.315], [-6.152, 3.552, 0.315], [3.076, 3.552, 0.315], [-3.076, 3.552, 0.315], [-1.538, 6.215, 0.315], [-1.538, 0.888, 0.315], [0.0, 3.552, 0.315], [1.538, 6.215, 0.315], [-6.152, 3.552, 2.203], [3.076, 3.552, 2.203], [-3.076, 3.552, 2.203], [-1.538, 6.215, 2.203], [-1.538, 0.888, 2.203], [0.0, 3.552, 2.203], [1.538, 6.215, 2.203], [0.0, 1.776, 2.826], [1.538, 4.44, 2.826], [-4.614, 4.44, 2.826], [4.614, 4.44, 2.826], [-3.076, 1.776, 2.826], [-1.538, 4.44, 2.826], [0.0, 7.103, 2.826], [0.002, 1.774, 4.726], [1.537, 4.44, 4.725], [-4.614, 4.438, 4.726], [4.614, 4.439, 4.724], [-3.075, 1.775, 4.724], [-1.539, 4.439, 4.727], [0.0, 7.104, 4.725], [-6.151, 3.55, 5.359], [3.074, 3.551, 5.35], [-3.079, 3.547, 5.354], [-1.537, 6.216, 5.352], [-1.536, 0.886, 5.352], [-0.0, 3.55, 5.352], [1.538, 6.218, 5.352], [3.074, 3.548, 7.246], [-1.534, 0.887, 7.248], [-1.534, 6.214, 7.249], [0.002, 3.548, 7.25], [1.539, 6.218, 7.25], [-3.083, 3.542, 7.253], [-6.153, 3.547, 7.261], [-3.074, 5.321, 7.843], [1.538, 2.658, 7.87], [0.007, 5.326, 7.856], [-1.539, 2.66, 7.862], [3.079, 5.329, 7.856], [-0.004, -0.002, 7.881], [-4.623, 2.658, 7.894], [-3.073, 5.315, 9.74], [1.538, 2.666, 9.787], [-1.538, 2.667, 9.773], [3.084, 5.326, 9.759], [0.015, 5.323, 9.764], [-0.008, -0.003, 9.804], [-4.626, 2.658, 9.83], [3.098, 3.544, 10.323], [-1.528, 6.2, 10.332], [0.002, 3.564, 10.358], [-3.087, 3.547, 10.353], [-1.548, 0.894, 10.393], [1.547, 6.202, 10.393], [-6.173, 3.553, 10.42], [-1.526, 5.843, 12.292], [-2.937, 3.687, 12.353], [-0.127, 3.439, 12.413], [3.171, 3.716, 12.344], [1.772, 5.885, 12.38], [1.226, 1.114, 12.418], [-1.568, 1.042, 12.43], [-3.276, 1.993, 14.264], [-1.691, 7.59, 14.049], [0.19, 5.271, 14.3], [-4.719, 4.557, 14.084], [1.488, 3.424, 15.542], [-2.908, 5.74, 15.413], [-1.668, 0.718, 15.76], [-5.63, 2.448, 15.392], [-3.219, 2.69, 16.869], [0.479, 1.527, 17.121], [-0.154, 5.353, 16.878], [3.494, 4.233, 17.408], [-5.599, 2.3, 17.992], [-1.761, 1.072, 18.484], [-2.482, 4.93, 17.859], [1.239, 3.72, 18.406], [-1.055, 3.321, 19.376], [-4.8, 4.519, 19.05], [2.013, 6.008, 19.36], [-1.742, 7.129, 19.109], [-5.719, 2.444, 20.745], [-1.832, 1.137, 21.095], [-2.577, 5.006, 20.629], [1.217, 3.888, 21.038], [-1.849, 7.19, 21.783], [1.923, 6.215, 22.093], [-4.881, 4.662, 21.688], [-1.038, 3.371, 22.1]]}, "structure_relaxed_in_r2scan": {"lattice_angstrom": [[6.152, 5.327, 0.0], [-7.689, 2.664, 0.0], [-0.188, -1.459, 38.289]], "species": ["Ga", "Ga", "Ga", "Ga", "Au", "Au", "Au", "Au", "Ga", "Ga", "Ga", "Ga", "Si", "Si", "Si", "Si", "Si", "Si", "Si", "C", "C", "C", "C", "C", "C", "C", "Si", "Si", "Si", "Si", "Si", "Si", "Si", "C", "C", "C", "C", "C", "C", "C", "Si", "Si", "Si", "Si", "Si", "Si", "Si", "C", "C", "C", "C", "C", "C", "C", "Si", "Si", "Si", "Si", "Si", "Si", "Si", "C", "C", "C", "C", "C", "C", "C", "Si", "Si", "Si", "Si", "Si", "Si", "Si", "C", "C", "C", "C", "C", "C", "C", "Si", "Si", "Si", "Si", "Si", "Si", "Si", "C", "C", "C", "C", "C", "C", "C", "Si", "Si", "Si", "Si", "Si", "Si", "Si", "C", "C", "C", "C", "C", "C", "C", "Si", "Si", "Si", "Si", "Si", "Si", "Si", "C", "C", "C", "C", "C", "C", "C", "Si", "Si", "Si", "Si", "Si", "Si", "Si", "C", "C", "C", "C", "C", "C", "C", "Ga", "Ga", "Ga", "Ga", "Ga", "Ga", "Ga", "Au", "Au", "Au", "Au", "Ga", "Ga", "Ga", "Ga", "Ga", "Ga", "Ga", "Ga", "Au", "Au", "Au", "Au", "Ga", "Ga", "Ga", "Ga", "Ga", "Ga", "Ga", "Ga", "Au", "Au", "Au", "Au"], "cartesian_positions_angstrom": [[0.725, 2.842, -15.363], [-2.518, 0.445, -15.41], [0.021, 7.0, -14.89], [-2.635, 3.796, -14.564], [-2.512, 6.526, -14.506], [-4.633, 2.688, -12.953], [1.292, 2.693, -12.887], [3.336, 5.346, -12.851], [-1.49, 2.451, -12.768], [0.216, 0.198, -12.792], [0.743, 5.348, -12.772], [-3.763, 5.26, -12.668], [-4.608, 2.675, -10.436], [1.538, 2.679, -10.406], [3.106, 5.334, -10.403], [0.013, 5.316, -10.401], [-7.67, 2.677, -10.375], [-1.535, 2.671, -10.37], [-3.1, 5.328, -10.365], [-1.534, 6.212, -9.806], [1.553, 6.229, -9.796], [-6.131, 3.563, -9.777], [0.004, 3.557, -9.755], [-3.083, 3.55, -9.764], [-1.521, 0.89, -9.745], [3.064, 3.568, -9.744], [1.543, 6.223, -7.883], [-6.142, 3.558, -7.876], [-1.537, 6.214, -7.882], [-3.081, 3.551, -7.869], [0.003, 3.555, -7.866], [-1.531, 0.887, -7.862], [3.069, 3.56, -7.862], [0.002, 7.106, -7.267], [-1.539, 4.441, -7.258], [0.008, 1.778, -7.252], [1.535, 4.452, -7.249], [4.619, 4.438, -7.252], [-3.073, 1.777, -7.252], [-4.612, 4.445, -7.246], [0.004, 1.778, -5.352], [1.538, 4.446, -5.351], [-4.614, 4.442, -5.35], [4.616, 4.44, -5.352], [-3.076, 1.777, -5.352], [-1.538, 4.441, -5.354], [0.0, 7.105, -5.358], [-6.151, 3.552, -4.726], [3.076, 3.555, -4.726], [-3.075, 3.553, -4.726], [-1.536, 6.216, -4.728], [-1.536, 0.89, -4.727], [0.001, 3.554, -4.727], [1.537, 6.219, -4.726], [-6.152, 3.552, -2.832], [3.076, 3.552, -2.832], [-3.076, 3.552, -2.832], [-1.538, 6.215, -2.832], [-1.538, 0.888, -2.832], [0.0, 3.552, -2.832], [1.538, 6.215, -2.832], [-4.614, 2.664, -2.209], [-3.076, 5.327, -2.209], [-1.538, 2.664, -2.209], [0.0, 5.327, -2.209], [0.0, 0.0, -2.209], [1.538, 2.664, -2.209], [3.076, 5.327, -2.209], [-4.614, 2.664, -0.315], [-3.076, 5.327, -0.315], [-1.538, 2.664, -0.315], [0.0, 5.327, -0.315], [0.0, 0.0, -0.315], [1.538, 2.664, -0.315], [3.076, 5.327, -0.315], [-6.152, 3.552, 0.315], [3.076, 3.552, 0.315], [-3.076, 3.552, 0.315], [-1.538, 6.215, 0.315], [-1.538, 0.888, 0.315], [0.0, 3.552, 0.315], [1.538, 6.215, 0.315], [-6.152, 3.552, 2.203], [3.076, 3.552, 2.203], [-3.076, 3.552, 2.203], [-1.538, 6.215, 2.203], [-1.538, 0.888, 2.203], [0.0, 3.552, 2.203], [1.538, 6.215, 2.203], [0.0, 1.776, 2.826], [1.538, 4.44, 2.826], [-4.614, 4.44, 2.826], [4.614, 4.44, 2.826], [-3.076, 1.776, 2.826], [-1.538, 4.44, 2.826], [0.0, 7.103, 2.826], [0.0, 1.774, 4.724], [1.536, 4.44, 4.724], [-4.617, 4.437, 4.726], [4.613, 4.438, 4.724], [-3.076, 1.774, 4.724], [-1.54, 4.437, 4.727], [-0.001, 7.103, 4.724], [-6.154, 3.549, 5.359], [3.073, 3.55, 5.35], [-3.081, 3.547, 5.355], [-1.538, 6.215, 5.352], [-1.537, 0.886, 5.35], [-0.001, 3.55, 5.352], [1.537, 6.217, 5.352], [3.072, 3.549, 7.241], [-1.537, 0.885, 7.242], [-1.536, 6.215, 7.245], [-0.001, 3.548, 7.244], [1.535, 6.22, 7.245], [-3.087, 3.544, 7.249], [-6.156, 3.546, 7.256], [-3.076, 5.323, 7.848], [1.536, 2.659, 7.871], [0.004, 5.323, 7.856], [-1.543, 2.659, 7.86], [3.075, 5.329, 7.852], [-0.006, -0.003, 7.882], [-4.626, 2.66, 7.893], [-3.076, 5.316, 9.738], [1.532, 2.663, 9.777], [-1.545, 2.663, 9.758], [3.078, 5.33, 9.742], [0.008, 5.323, 9.754], [-0.01, -0.003, 9.797], [-4.632, 2.66, 9.82], [3.09, 3.549, 10.334], [-1.531, 6.2, 10.343], [-0.005, 3.558, 10.36], [-3.09, 3.547, 10.356], [-1.554, 0.89, 10.387], [1.54, 6.205, 10.384], [-6.176, 3.555, 10.426], [-1.501, 5.865, 12.295], [-2.93, 3.687, 12.335], [-0.192, 3.472, 12.398], [3.149, 3.724, 12.329], [1.764, 5.898, 12.342], [1.211, 1.181, 12.397], [-1.583, 1.039, 12.41], [-3.272, 1.997, 14.225], [-1.684, 7.636, 14.035], [0.208, 5.275, 14.279], [-4.702, 4.57, 14.049], [1.467, 3.396, 15.507], [-2.851, 5.716, 15.386], [-1.655, 0.738, 15.772], [-5.629, 2.423, 15.39], [-3.194, 2.674, 16.806], [0.453, 1.557, 17.087], [-0.116, 5.356, 16.858], [3.466, 4.259, 17.324], [-5.585, 2.356, 17.992], [-1.768, 1.04, 18.514], [-2.48, 4.913, 17.843], [1.255, 3.732, 18.438], [-1.032, 3.292, 19.391], [-4.78, 4.551, 19.086], [2.004, 6.016, 19.389], [-1.725, 7.091, 19.092], [-5.727, 2.405, 20.723], [-1.821, 1.159, 21.114], [-2.554, 4.946, 20.636], [1.242, 3.886, 21.076], [-1.864, 7.162, 21.735], [1.936, 6.25, 22.133], [-4.875, 4.615, 21.729], [-1.0, 3.376, 22.17]]}}, {"contact_face": "(111)", "contact_strains_percent": [7.0, 7.0], "area_angstrom2": 73.7, "formula": "C81Au21Ga38Si81", "electron_barrier_eV": 2.31, "hole_barrier_eV": 0.83, "interface_energy_J_per_m2": 1.42, "rough_electron_barrier_at_the_opposite_face_eV": 1.34, "k_mesh": [4, 4, 1], "largest_force_eV_per_angstrom": 0.081, "relaxation_settled": true, "thickest_mixed_layer_angstrom": 0.0, "contact_atoms": 59, "contact_atoms_over_3.6_angstrom_from_the_semiconductors": 41, "structure_from_the_learned_potential": {"lattice_angstrom": [[9.227, 0.0, 0.0], [4.614, 7.991, 0.0], [-1.012, -1.734, 38.597]], "species": ["Ga", "Ga", "Ga", "Ga", "Ga", "Au", "Au", "Au", "Au", "Ga", "Ga", "Au", "Ga", "Si", "Si", "Si", "Si", "Si", "Si", "Si", "Si", "Si", "C", "C", "C", "C", "C", "C", "C", "C", "C", "Si", "Si", "Si", "Si", "Si", "Si", "Si", "Si", "Si", "C", "C", "C", "C", "C", "C", "C", "C", "C", "Si", "Si", "Si", "Si", "Si", "Si", "Si", "Si", "Si", "C", "C", "C", "C", "C", "C", "C", "C", "C", "Si", "Si", "Si", "Si", "Si", "Si", "Si", "Si", "Si", "C", "C", "C", "C", "C", "C", "C", "C", "C", "Si", "Si", "Si", "Si", "Si", "Si", "Si", "Si", "Si", "C", "C", "C", "C", "C", "C", "C", "C", "C", "Si", "Si", "Si", "Si", "Si", "Si", "Si", "Si", "Si", "C", "C", "C", "C", "C", "C", "C", "C", "C", "Si", "Si", "Si", "Si", "Si", "Si", "Si", "Si", "Si", "C", "C", "C", "C", "C", "C", "C", "C", "C", "Si", "Si", "Si", "Si", "Si", "Si", "Si", "Si", "Si", "C", "C", "C", "C", "C", "C", "C", "C", "C", "Si", "Si", "Si", "Si", "Si", "Si", "Si", "Si", "Si", "C", "C", "C", "C", "C", "C", "C", "C", "C", "Ga", "Ga", "Ga", "Ga", "Ga", "Ga", "Ga", "Au", "Au", "Au", "Au", "Ga", "Ga", "Ga", "Ga", "Ga", "Ga", "Ga", "Au", "Au", "Au", "Au", "Ga", "Ga", "Ga", "Ga", "Ga", "Ga", "Ga", "Ga", "Au", "Au", "Au", "Au", "Ga", "Ga", "Ga", "Ga", "Ga", "Ga", "Ga", "Ga", "Au", "Au", "Au", "Au"], "cartesian_positions_angstrom": [[3.299, 4.897, -15.01], [1.127, 0.948, -14.927], [7.856, 4.919, -14.936], [5.552, 0.918, -14.898], [7.286, 7.661, -12.872], [9.515, 5.192, -12.866], [4.701, 2.779, -12.856], [4.446, 7.936, -12.846], [6.155, 5.29, -12.855], [10.308, 2.602, -12.813], [6.424, 0.241, -12.712], [7.645, 2.713, -12.802], [3.335, 5.465, -12.667], [7.689, 7.989, -10.431], [4.595, 2.667, -10.457], [4.602, 7.984, -10.406], [9.268, 5.341, -10.445], [6.152, 5.336, -10.411], [10.772, 7.996, -10.345], [10.762, 2.664, -10.396], [7.692, 2.667, -10.384], [3.084, 5.337, -10.321], [4.6, 0.894, -9.788], [7.707, 6.21, -9.802], [1.535, 0.882, -9.786], [6.141, 3.553, -9.789], [7.7, 0.901, -9.738], [9.227, 3.565, -9.773], [10.772, 6.226, -9.732], [4.633, 6.223, -9.731], [3.067, 3.544, -9.764], [7.696, 6.216, -7.892], [4.607, 0.892, -7.884], [1.539, 0.887, -7.881], [6.147, 3.554, -7.884], [7.694, 0.893, -7.856], [10.766, 6.221, -7.853], [9.228, 3.558, -7.875], [4.621, 6.22, -7.854], [3.072, 3.55, -7.87], [6.146, 1.779, -7.26], [6.162, 7.105, -7.256], [3.072, 1.776, -7.258], [7.686, 4.442, -7.263], [9.224, 7.11, -7.257], [9.233, 1.781, -7.254], [4.611, 4.438, -7.254], [10.765, 4.441, -7.25], [12.306, 7.107, -7.241], [6.149, 1.778, -5.356], [7.688, 4.441, -5.357], [9.225, 7.107, -5.355], [9.23, 1.779, -5.353], [10.765, 4.441, -5.352], [12.305, 7.106, -5.346], [3.074, 1.776, -5.355], [4.614, 4.44, -5.353], [6.156, 7.105, -5.354], [7.689, 0.892, -4.724], [9.227, 3.554, -4.724], [10.764, 6.218, -4.723], [1.538, 0.889, -4.723], [3.075, 3.552, -4.724], [4.616, 6.216, -4.724], [4.612, 0.89, -4.724], [6.151, 3.552, -4.724], [7.69, 6.216, -4.724], [7.69, 0.888, -2.832], [9.227, 3.552, -2.832], [10.765, 6.215, -2.832], [1.538, 0.888, -2.832], [3.076, 3.552, -2.832], [4.614, 6.215, -2.832], [4.614, 0.888, -2.832], [6.152, 3.552, -2.832], [7.69, 6.215, -2.832], [0.0, 0.0, -2.209], [1.538, 2.664, -2.209], [3.076, 5.327, -2.209], [3.076, 0.0, -2.209], [4.614, 2.664, -2.209], [6.152, 5.327, -2.209], [6.152, 0.0, -2.209], [7.69, 2.664, -2.209], [9.227, 5.327, -2.209], [0.0, 0.0, -0.315], [1.538, 2.664, -0.315], [3.076, 5.327, -0.315], [3.076, 0.0, -0.315], [4.614, 2.664, -0.315], [6.152, 5.327, -0.315], [6.152, 0.0, -0.315], [7.69, 2.664, -0.315], [9.227, 5.327, -0.315], [7.69, 0.888, 0.315], [9.227, 3.552, 0.315], [10.765, 6.215, 0.315], [1.538, 0.888, 0.315], [3.076, 3.552, 0.315], [4.614, 6.215, 0.315], [4.614, 0.888, 0.315], [6.152, 3.552, 0.315], [7.69, 6.215, 0.315], [7.69, 0.888, 2.203], [9.227, 3.552, 2.203], [10.765, 6.215, 2.203], [1.538, 0.888, 2.203], [3.076, 3.552, 2.203], [4.614, 6.215, 2.203], [4.614, 0.888, 2.203], [6.152, 3.552, 2.203], [7.69, 6.215, 2.203], [6.152, 1.776, 2.826], [7.69, 4.44, 2.826], [9.227, 7.103, 2.826], [9.227, 1.776, 2.826], [10.765, 4.44, 2.826], [12.303, 7.103, 2.826], [3.076, 1.776, 2.826], [4.614, 4.44, 2.826], [6.152, 7.103, 2.826], [6.152, 1.775, 4.725], [7.691, 4.439, 4.727], [9.226, 7.102, 4.723], [9.229, 1.775, 4.729], [10.764, 4.438, 4.726], [12.303, 7.103, 4.725], [3.075, 1.775, 4.725], [4.613, 4.438, 4.726], [6.153, 7.104, 4.727], [7.69, 0.887, 5.353], [9.229, 3.55, 5.359], [10.763, 6.214, 5.35], [1.54, 0.888, 5.362], [3.073, 3.548, 5.354], [4.613, 6.216, 5.349], [4.612, 0.885, 5.347], [6.152, 3.55, 5.351], [7.69, 6.215, 5.354], [4.612, 0.884, 7.241], [10.76, 6.211, 7.246], [6.151, 3.548, 7.249], [4.615, 6.216, 7.246], [7.69, 6.212, 7.251], [7.693, 0.887, 7.252], [3.071, 3.544, 7.254], [9.23, 3.547, 7.262], [1.542, 0.887, 7.265], [4.612, 2.657, 7.854], [6.15, 5.326, 7.852], [6.148, -0.002, 7.851], [12.302, 5.325, 7.849], [9.224, 5.323, 7.877], [3.083, -0.007, 7.875], [7.69, 2.662, 7.87], [9.231, -0.0, 7.872], [1.535, 2.659, 7.899], [6.138, 0.003, 9.752], [6.148, 5.325, 9.76], [4.616, 2.65, 9.763], [3.078, 5.324, 9.749], [9.216, 5.326, 9.796], [7.684, 2.665, 9.782], [7.719, 7.976, 9.793], [9.236, -0.004, 9.786], [1.542, 2.662, 9.833], [7.674, 6.197, 10.384], [6.145, 3.551, 10.336], [10.766, 6.209, 10.336], [3.085, 3.556, 10.361], [4.607, 6.215, 10.344], [4.625, 0.893, 10.389], [7.688, 0.882, 10.34], [9.219, 3.549, 10.406], [1.559, 0.873, 10.393], [11.014, 6.392, 12.301], [3.388, 3.628, 12.344], [7.424, 0.678, 12.292], [1.918, 0.551, 12.331], [9.017, 3.812, 12.382], [4.646, 6.109, 12.37], [6.003, 3.668, 12.35], [7.394, 6.053, 12.639], [4.644, 1.05, 12.682], [10.856, 4.536, 13.987], [7.557, 2.471, 13.967], [13.964, 8.189, 14.085], [9.234, 6.821, 14.217], [2.518, 2.046, 14.321], [6.715, 5.751, 15.246], [5.024, 1.606, 15.298], [11.616, 5.957, 15.988], [9.069, 1.974, 16.074], [4.724, 7.15, 16.427], [2.064, 3.269, 16.589], [9.341, 7.29, 16.686], [6.691, 3.355, 16.477], [8.939, 4.706, 17.232], [6.995, 0.577, 17.293], [4.46, 4.462, 17.189], [2.377, 0.46, 17.168], [4.637, 7.145, 19.048], [2.251, 3.159, 19.133], [9.199, 7.186, 19.24], [6.855, 3.211, 19.082], [6.932, 0.525, 19.862], [9.17, 4.478, 19.836], [2.268, 0.537, 19.828], [4.561, 4.517, 19.808], [6.882, 5.833, 20.526], [4.611, 1.862, 20.504], [11.484, 5.84, 20.457], [9.174, 1.855, 20.582], [6.874, 0.509, 22.447], [9.276, 4.555, 22.44], [2.29, 0.551, 22.416], [4.592, 4.462, 22.4], [4.584, 1.821, 23.129], [6.939, 5.824, 23.144], [9.177, 1.893, 23.242], [11.63, 5.892, 23.062]]}, "structure_relaxed_in_r2scan": {"lattice_angstrom": [[9.227, 0.0, 0.0], [4.614, 7.991, 0.0], [-0.968, -1.712, 38.588]], "species": ["Ga", "Ga", "Ga", "Ga", "Ga", "Au", "Au", "Au", "Au", "Ga", "Ga", "Au", "Ga", "Si", "Si", "Si", "Si", "Si", "Si", "Si", "Si", "Si", "C", "C", "C", "C", "C", "C", "C", "C", "C", "Si", "Si", "Si", "Si", "Si", "Si", "Si", "Si", "Si", "C", "C", "C", "C", "C", "C", "C", "C", "C", "Si", "Si", "Si", "Si", "Si", "Si", "Si", "Si", "Si", "C", "C", "C", "C", "C", "C", "C", "C", "C", "Si", "Si", "Si", "Si", "Si", "Si", "Si", "Si", "Si", "C", "C", "C", "C", "C", "C", "C", "C", "C", "Si", "Si", "Si", "Si", "Si", "Si", "Si", "Si", "Si", "C", "C", "C", "C", "C", "C", "C", "C", "C", "Si", "Si", "Si", "Si", "Si", "Si", "Si", "Si", "Si", "C", "C", "C", "C", "C", "C", "C", "C", "C", "Si", "Si", "Si", "Si", "Si", "Si", "Si", "Si", "Si", "C", "C", "C", "C", "C", "C", "C", "C", "C", "Si", "Si", "Si", "Si", "Si", "Si", "Si", "Si", "Si", "C", "C", "C", "C", "C", "C", "C", "C", "C", "Si", "Si", "Si", "Si", "Si", "Si", "Si", "Si", "Si", "C", "C", "C", "C", "C", "C", "C", "C", "C", "Ga", "Ga", "Ga", "Ga", "Ga", "Ga", "Ga", "Au", "Au", "Au", "Au", "Ga", "Ga", "Ga", "Ga", "Ga", "Ga", "Ga", "Au", "Au", "Au", "Au", "Ga", "Ga", "Ga", "Ga", "Ga", "Ga", "Ga", "Ga", "Au", "Au", "Au", "Au", "Ga", "Ga", "Ga", "Ga", "Ga", "Ga", "Ga", "Ga", "Au", "Au", "Au", "Au"], "cartesian_positions_angstrom": [[3.266, 4.896, -15.019], [1.107, 0.895, -14.913], [7.835, 4.858, -14.89], [5.516, 0.891, -14.877], [7.42, 7.622, -12.864], [9.486, 5.273, -12.837], [4.678, 2.748, -12.842], [4.48, 7.924, -12.846], [6.142, 5.279, -12.822], [10.301, 2.6, -12.812], [6.461, 0.223, -12.71], [7.634, 2.733, -12.799], [3.365, 5.446, -12.67], [7.689, 7.984, -10.423], [4.591, 2.665, -10.444], [4.593, 7.978, -10.402], [9.264, 5.347, -10.427], [6.15, 5.34, -10.393], [10.766, 7.998, -10.353], [10.757, 2.666, -10.397], [7.694, 2.666, -10.378], [3.08, 5.333, -10.331], [4.6, 0.896, -9.786], [7.702, 6.209, -9.792], [1.532, 0.883, -9.796], [6.142, 3.552, -9.795], [7.696, 0.901, -9.745], [9.225, 3.568, -9.777], [10.772, 6.227, -9.738], [4.629, 6.22, -9.734], [3.067, 3.544, -9.769], [7.696, 6.215, -7.883], [4.606, 0.893, -7.882], [1.537, 0.888, -7.884], [6.148, 3.553, -7.882], [7.695, 0.894, -7.859], [10.768, 6.222, -7.855], [9.227, 3.56, -7.874], [4.623, 6.221, -7.854], [3.073, 3.547, -7.872], [6.148, 1.779, -7.259], [6.162, 7.108, -7.253], [3.072, 1.775, -7.255], [7.687, 4.441, -7.259], [9.226, 7.11, -7.254], [9.234, 1.783, -7.253], [4.613, 4.439, -7.255], [10.766, 4.442, -7.251], [12.309, 7.109, -7.241], [6.15, 1.778, -5.354], [7.688, 4.441, -5.354], [9.227, 7.107, -5.353], [9.231, 1.779, -5.352], [10.766, 4.441, -5.351], [12.305, 7.106, -5.346], [3.075, 1.776, -5.353], [4.614, 4.439, -5.352], [6.157, 7.106, -5.352], [7.69, 0.892, -4.728], [9.227, 3.554, -4.727], [10.765, 6.217, -4.726], [1.538, 0.889, -4.725], [3.076, 3.552, -4.727], [4.617, 6.216, -4.728], [4.613, 0.89, -4.727], [6.152, 3.553, -4.727], [7.691, 6.216, -4.726], [7.69, 0.888, -2.832], [9.227, 3.552, -2.832], [10.765, 6.215, -2.832], [1.538, 0.888, -2.832], [3.076, 3.552, -2.832], [4.614, 6.215, -2.832], [4.614, 0.888, -2.832], [6.152, 3.552, -2.832], [7.69, 6.215, -2.832], [0.0, 0.0, -2.209], [1.538, 2.664, -2.209], [3.076, 5.327, -2.209], [3.076, 0.0, -2.209], [4.614, 2.664, -2.209], [6.152, 5.327, -2.209], [6.152, 0.0, -2.209], [7.69, 2.664, -2.209], [9.227, 5.327, -2.209], [0.0, 0.0, -0.315], [1.538, 2.664, -0.315], [3.076, 5.327, -0.315], [3.076, 0.0, -0.315], [4.614, 2.664, -0.315], [6.152, 5.327, -0.315], [6.152, 0.0, -0.315], [7.69, 2.664, -0.315], [9.227, 5.327, -0.315], [7.69, 0.888, 0.315], [9.227, 3.552, 0.315], [10.765, 6.215, 0.315], [1.538, 0.888, 0.315], [3.076, 3.552, 0.315], [4.614, 6.215, 0.315], [4.614, 0.888, 0.315], [6.152, 3.552, 0.315], [7.69, 6.215, 0.315], [7.69, 0.888, 2.203], [9.227, 3.552, 2.203], [10.765, 6.215, 2.203], [1.538, 0.888, 2.203], [3.076, 3.552, 2.203], [4.614, 6.215, 2.203], [4.614, 0.888, 2.203], [6.152, 3.552, 2.203], [7.69, 6.215, 2.203], [6.152, 1.776, 2.826], [7.69, 4.44, 2.826], [9.227, 7.103, 2.826], [9.227, 1.776, 2.826], [10.765, 4.44, 2.826], [12.303, 7.103, 2.826], [3.076, 1.776, 2.826], [4.614, 4.44, 2.826], [6.152, 7.103, 2.826], [6.15, 1.774, 4.724], [7.689, 4.438, 4.726], [9.225, 7.101, 4.722], [9.228, 1.774, 4.727], [10.762, 4.437, 4.724], [12.3, 7.103, 4.724], [3.072, 1.775, 4.725], [4.611, 4.438, 4.726], [6.15, 7.103, 4.727], [7.689, 0.886, 5.353], [9.226, 3.549, 5.357], [10.761, 6.212, 5.349], [1.537, 0.886, 5.362], [3.07, 3.55, 5.354], [4.609, 6.216, 5.351], [4.609, 0.886, 5.346], [6.15, 3.549, 5.349], [7.688, 6.214, 5.352], [4.606, 0.885, 7.236], [10.757, 6.21, 7.24], [6.147, 3.548, 7.24], [4.607, 6.216, 7.244], [7.685, 6.212, 7.245], [7.691, 0.887, 7.246], [3.066, 3.546, 7.249], [9.227, 3.545, 7.255], [1.536, 0.886, 7.262], [4.607, 2.658, 7.848], [6.144, 5.326, 7.85], [6.143, -0.002, 7.843], [12.294, 5.326, 7.861], [9.22, 5.323, 7.87], [3.077, -0.008, 7.875], [7.686, 2.661, 7.864], [9.226, -0.002, 7.878], [1.534, 2.657, 7.896], [6.135, 0.01, 9.73], [6.142, 5.323, 9.746], [4.611, 2.655, 9.745], [3.066, 5.326, 9.761], [9.207, 5.324, 9.778], [7.68, 2.665, 9.768], [7.705, 7.976, 9.79], [9.226, -0.007, 9.791], [1.543, 2.658, 9.818], [7.666, 6.195, 10.381], [6.141, 3.552, 10.327], [10.75, 6.224, 10.345], [3.083, 3.555, 10.364], [4.598, 6.208, 10.36], [4.617, 0.897, 10.369], [7.679, 0.886, 10.34], [9.221, 3.546, 10.386], [1.55, 0.871, 10.404], [10.769, 6.468, 12.304], [3.408, 3.577, 12.323], [7.38, 0.724, 12.28], [1.891, 0.583, 12.346], [9.069, 3.77, 12.342], [4.744, 6.07, 12.364], [6.018, 3.63, 12.323], [7.443, 6.039, 12.612], [4.649, 1.041, 12.637], [10.907, 4.569, 13.931], [7.594, 2.524, 13.961], [13.809, 8.056, 14.054], [9.178, 6.849, 14.284], [2.522, 2.066, 14.362], [6.776, 5.786, 15.294], [5.047, 1.635, 15.29], [11.646, 5.943, 16.0], [9.051, 1.967, 16.054], [4.731, 7.163, 16.429], [1.998, 3.293, 16.604], [9.421, 7.302, 16.728], [6.683, 3.371, 16.486], [8.926, 4.712, 17.204], [7.005, 0.615, 17.284], [4.42, 4.436, 17.17], [2.4, 0.461, 17.097], [4.683, 7.149, 19.047], [2.283, 3.165, 19.162], [9.22, 7.186, 19.287], [6.866, 3.208, 19.121], [6.974, 0.498, 19.864], [9.155, 4.467, 19.849], [2.3, 0.551, 19.83], [4.564, 4.516, 19.811], [6.872, 5.855, 20.464], [4.658, 1.861, 20.493], [11.47, 5.829, 20.41], [9.198, 1.854, 20.53], [6.893, 0.516, 22.47], [9.291, 4.553, 22.49], [2.285, 0.548, 22.463], [4.65, 4.433, 22.423], [4.595, 1.803, 23.122], [6.96, 5.827, 23.102], [9.206, 1.865, 23.225], [11.674, 5.908, 23.009]]}}], "notes_on_the_results": {"notes": ["the search could add or remove atoms at the chemical potentials given, as if from a reservoir, and the interface energy includes what that gained; had the two crystals been their only source, with pure elements left over, the same cells would give 1.50 J/m², or less if those elements reacted in turn"]}, "run_times": ["structure search with the learned potential PET-MAD, 2 runs (173 to 221 atoms): 861 to 1,284 s each on 16 vCPUs (AMD EPYC, Intel Xeon).", "r²SCAN relaxation in our DFT code, 2 runs (173 to 221 atoms): 97 to 587 s each on 16 vCPUs (AMD EPYC, Intel Xeon).", "r²SCAN single point in our DFT code (173 atoms): 433 s on 16 vCPUs (AMD EPYC).", "r²SCAN single point in our DFT code (221 atoms): 1,047 s on 16 vCPUs (Intel Xeon)."]}